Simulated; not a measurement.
{"formula": "LaSc3(BO3)4", "space_group": "R32", "property": "piezoelectric response", "method": {"name": "r²SCAN, from the Berry phases and stresses of strained cells, the Born charges and the vibrations at Γ, at 0 K", "program": "dft", "known_error": "In our tests of r²SCAN on three crystals like wurtzite, d₃₃ was 2 to 20% from the measured one, and a soft crystal's coefficients, or those whose electrons' and atoms' parts largely cancel, can be much further off."}, "notes": ["The coefficients are the independent ones of one domain, in Voigt's notation, with x along a and y in the plane of a and b. e is for a held strain, and d for a free crystal.", "The remaining notes are on the crystal's structure and ground state.", "The gap in r²SCAN is typically 20 to 30% too narrow, by our tests."], "structure": {"cell": {"a": 9.836, "c": 7.971}, "sites": [["La", "3a", 0, 0, 0], ["Sc", "9d", 0.4513, 0, 0], ["B", "3b", 0, 0, 0.5], ["B", "9e", 0.5508, 0, 0.5], ["O", "9e", 0.1403, 0, 0.5], ["O", "9e", 0.4106, 0, 0.5], ["O", "18f", 0.0208, 0.8075, 0.1824]], "relaxed_in": "r²SCAN", "starting_structure": "a calculated one from the Materials Project"}, "values": {"largest_longitudinal_e_C_per_m2": 0.97, "largest_longitudinal_d_pC_per_N": 15.5, "largest_shear_d_pC_per_N": 39.3, "size_of_hydrostatic_d_pC_per_N": 0.0, "largest_longitudinal_g_mV_m_per_N": 94.4, "largest_thickness_coupling_k2_percent": 2.6, "largest_shear_thickness_coupling_k2_percent": 15.1, "largest_clamped_film_e31f_C_per_m2": 1.71, "largest_harvesting_figure_GPa": 23.7, "e_C_per_m2": {"e11": -0.97, "e14": 0.43}, "d_pC_per_N": {"d11": -15.5, "d14": 33.2}, "elastic_constants_GPa": {"C11": 296, "C12": 161, "C13": 107, "C33": 181, "C44": 45.0, "C14": 34.1}}, "ground_state": {"method": "r²SCAN", "program": "dft", "energy_above_hull_meV_per_atom": 0, "magnetic_order": "none"}, "notes_on_the_results": {"notes": ["The longitudinal e is largest in size along a, at −0.97 C/m². Of that, +0.28 comes from the electrons with the atoms held, and −1.25 from the atoms' shifts, to which the vibration at 76 cm⁻¹ (52% La, 31% O and 15% Sc, by kinetic energy) gives −0.86.", "A plate's most nearly longitudinal thickness vibration has a coupling k² of up to 2.6%, with the plate's normal along a. Along it, the stiffness against stretching is 296 GPa. A shear thickness vibration's k² is up to 15.1%, with the normal along (x, y, z) = (0.00, −0.90, 0.44). Its motion is along (x, y, z) = (1.00, 0.00, 0.00), with an e of 0.95 C/m² in size and a stiffness at zero field of 36.1 GPa.", "In a film that its substrate holds in the plane, the transverse coefficient e₃₁,f, which is the charge on its faces for a stretch in the plane, is up to 1.71 C/m² in size, with the film's normal along a. With that normal, e₃₁,f is +1.71 C/m² for a stretch along (x, y, z) = (0.00, 0.93, 0.37), against +0.13 for one across that. Of the +1.71, −0.41 comes from the electrons with the atoms held, and +2.12 from the atoms' shifts, to which the vibration at 76 cm⁻¹ (52% La, 31% O and 15% Sc, by kinetic energy) gives +1.52. The harvesting figure e₃₁,f²/ε is up to 23.7 GPa, with the normal along a.", "In size, the largest longitudinal d is 15.5 pC/N, along a. The largest voltage coefficient g of a plate with electrodes on its faces, which is d over the free crystal's permittivity, both along its normal, is 94.4 mV m/N, along a. The largest shear coefficient of any cut is 39.3 pC/N in size, with the field along (x, y, z) = (0.00, 0.93, 0.37), and the shear in the plane normal to the field. The crystal isn't polar, so an equal pressure on all sides gives no polarisation."]}, "run_times": {"this_property": ["r²SCAN DFPT Γ-point phonons, permittivity and Born charges with their ground state (20 atoms, 54 k-points, 54-point k-mesh for the density and further k-points of its own for the field's response): 2.2 min on 16 vCPUs (Intel Xeon).", "r²SCAN single point with Berry-phase polarisation, 5 runs (20 atoms, 4×4×4 k-mesh): 20 to 30 s each on 4 vCPUs (AMD EPYC), summing to 2.0 min.", "Together these used 43 vCPU-minutes."]}}